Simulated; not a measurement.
{"series": "Knocking atoms off bare Al(111), then modified (added F: 3 in the cell, or 3.6 per nm²), along the normal", "what_changes": "the kicked atoms", "about": "These values are gathered from the members' own records, and the series may have further members that aren't given here. A pair of members is compared in the methods that have both. The methods disagree on it if two put it in opposite orders, each by more than any stated margin, and it's otherwise too close to tell if one is within that margin. Signs are counted likewise. A percentage is null where the mean size is within the margin. Agreement between methods doesn't show that they're right.", "quantities": [{"quantity": "the least kick that takes it off, in eV", "methods_and_checks": ["Molecular dynamics in r²SCAN in VASP, on few k-points, with each threshold found to within 3%. Where surfaces are compared, each has one site, chosen for its few bonds to the host, and beside a foreign atom if any is. It needn't be the easiest site. A group's atoms all get the same velocity, and the threshold for a recoil of just one of them could be quite different. A sample was searched again in other functionals. Three thresholds in r²SCAN were checked against electron-beam damage. A threshold's largest part is the energy to free an atom, which was checked by 24 elements' cohesive energies, without zero-point or spin–orbit terms. In r²SCAN those are a mean of 0.36 eV (6%) off, and the differences between elements 0.51 eV (25%), of which 94% have the right sign. The three thresholds meet the marks that were set beforehand, but those differences miss theirs, of 20%, so a comparison between elemental solids is rough."], "members": [{"member": "AlF from atom 51, with 5 bonds to Al and F", "r²SCAN": 5.5}, {"member": "AlF from atom 54, with 9 bonds to Al", "note": "It probably has to squeeze past another atom.", "r²SCAN": 4.81}, {"member": "F from atom 62, with 1 bond to Al", "note": "Its own record lists doubts.", "r²SCAN": 7.71}]}, {"quantity": "the frozen removal energy, in eV", "methods_and_checks": ["In VASP, on few k-points. The energy to take the kicked atoms far away with every atom frozen, theirs and the slab's, as single points on the r²SCAN structure. The slab and the free atoms are each neutral, and each the lowest that a few starting spins led to. The other methods start from r²SCAN's electronic states, and only rVV10 has long-range dispersion. Nothing relaxes, so it's more than a desorption energy. It can't be measured."], "members": [{"member": "AlF from atom 51, with 5 bonds to Al and F", "r²SCAN": 3.82, "r²SCAN+rVV10": 3.97, "PBEsol": 3.6, "RPBE": 2.83}, {"member": "AlF from atom 54, with 9 bonds to Al", "r²SCAN": 3.83, "r²SCAN+rVV10": 4.03, "PBEsol": 3.74, "RPBE": 2.82}, {"member": "F from atom 62, with 1 bond to Al", "note": "Its own record lists doubts.", "r²SCAN": 6.55, "r²SCAN+rVV10": 6.57, "PBEsol": 6.73, "RPBE": 6.25}], "agreement": {"margin": 0.1, "all methods": {"on_each_member's_sign": {"agree": 3, "disagree": 0}, "on_each_pair's_order": {"agree": 2, "disagree": 0, "too_close_to_tell": 1}}, "r²SCAN+rVV10 against r²SCAN": {"on_each_member's_sign": {"agree": 3, "disagree": 0}, "on_each_pair's_order": {"agree": 2, "disagree": 0, "too_close_to_tell": 1}, "mean_difference": 0.123, "mean_absolute_difference_as_percent_of_the_mean_size": 2.6, "mean_absolute_difference_in_changes_between_members_as_percent_of_their_mean_size": 6.6}, "PBEsol against r²SCAN": {"on_each_member's_sign": {"agree": 3, "disagree": 0}, "on_each_pair's_order": {"agree": 2, "disagree": 0, "too_close_to_tell": 1}, "mean_difference": -0.0433, "mean_absolute_difference_as_percent_of_the_mean_size": 3.5, "mean_absolute_difference_in_changes_between_members_as_percent_of_their_mean_size": 14.7}, "RPBE against r²SCAN": {"on_each_member's_sign": {"agree": 3, "disagree": 0}, "on_each_pair's_order": {"agree": 2, "disagree": 0, "too_close_to_tell": 1}, "mean_difference": -0.767, "mean_absolute_difference_as_percent_of_the_mean_size": 16.2, "mean_absolute_difference_in_changes_between_members_as_percent_of_their_mean_size": 26.0}}}]}